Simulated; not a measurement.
{"material": "amorphous SiO₂/largely crystalline HfO₂ with an oxide layer of 75% V and 25% W", "family": "dipole layers between amorphous silica and largely crystalline hafnia", "design": {"dopant": "W", "codopant": "V", "share": 75}, "added_cations_1e14_per_cm2": {"V": 5.44, "W": 1.81}, "method": "Learned potentials made this structure. NEP89 quenched the two films, and PET-MAD relaxed them, and then, with every mass set to 25 u, melted the middle of the stack at 5000 K, held it at 3200 K for 4.5 ps, cooled it to 1400 K in 9 ps and then to 100 K, and relaxed it. r²SCAN at 500 eV (PAW, Γ point, dipole correction) then relaxed it for up to 12 steps, towards 0.12 eV/Å. Atoms tagged 0 stayed where the potentials put them, and those tagged 2 moved as one body. The undoped stacks' and crystalline oxides' values were calculated beforehand in the DFT code, with the same PAW files. A threshold shift is the vacuum step of a blank, which is the same stack with a layer of HfO₂, less this stack's.", "check_against_measurements": "This method missed its check: for six elements, differences between mean shifts were 0.32 V off, where 0.25 was allowed and predicting no change gives 0.44. That supports a large change's direction, and not its size. The other quantities are unchecked. No measured shift was compared for V. No measured shift was compared for W.", "limits": "There is no silicon channel, gate metal or fixed charge, and the layer was put at the interface by hand. The potentials have no explicit long-range electrostatics. PET-MAD's energies favour large dipoles more than r²SCAN's do, so it probably exaggerates differences between layers. The slab's free faces can set its gap. The melt's height is fixed by an assumed volume for each oxide, which the added thickness mostly repeats.", "note": "This is one small glass. Its step scatters from glass to glass by 0.6 to 1.2 V, depending on the layer, so only the mean of many is a prediction. A state's shares are as the DFT code divides it among the atoms, and another division would give other shares.", "zero_of_the_shifts": "The blank only adds HfO₂ to HfO₂, which should shift nothing, yet its vacuum step lies 0.26 ± 0.05 V from that of the stack with no layer, for an unknown cause. So the zero of these shifts is unsure by about that much, and those from the blank were mostly more negative than the measured ones. This layer's mean shift is negative from the blank and positive from the stack with no layer, so the calculation doesn't show which way it moves a threshold.", "threshold_shift_of_all_cells_V": {"mean": -0.19, "standard_error": 0.072, "cells": 119, "mean_from_the_stack_with_no_layer": 0.081}, "r2SCAN": {"vacuum_step_hafnia_less_silica_eV": -1.97, "slab_gap_eV": 1.636, "highest_filled_state_shares": {"O": 0.97, "Si": 0.0, "Hf": 0.0, "V": 0.01, "W": 0.02}, "lowest_empty_state_shares": {"O": 0.26, "Si": 0.0, "Hf": 0.02, "V": 0.72, "W": 0.0}, "threshold_shift_V": 0.344, "largest_force_left_eV_per_angstrom": 0.357, "dopants": {"V": {"effective_coordination_number": 3.73, "oxygen_bond_angstrom": 1.705, "share_of_its_oxygens_on_Si": 0.1, "share_of_its_oxygens_on_Hf": 0.5}, "W": {"effective_coordination_number": 4.22, "oxygen_bond_angstrom": 1.827, "share_of_its_oxygens_on_Si": 0.1, "share_of_its_oxygens_on_Hf": 0.4}}, "Si_O_Si_bridges": 46, "oxygens_on_one_Si": 4, "O_O_bonds": 0}, "structure_from_the_learned_potentials": {"cell_angstrom": [10.5, 10.5, 30.0], "elements": "O Si O O O O O O O O O O O Si Si Si O O Si Si O O O O Si Si O Si Si O Si O Si O O O O Si O Si Si O O O Si O O O O O Si O O O O O O O Si O Si O Si O O Si Si Si Si O O O O Hf O O O Hf O O O Hf O O Hf O O Hf Hf O O Hf O O O O Hf O O O O Hf Hf O Hf O Hf Hf O Hf O O O Hf O O Hf O O Hf O O O Hf Hf O Hf O O O O Hf Hf O O Hf O O O O O Hf O O V O O V O O O W O O O O O V O O V V O O V O O W O O O O O", "tags": "10011000111011110011001000001110011011000111110101101001111000011100110012112122211122112221111112212122222121121222112122112111221221122111222111111111111111111111111111111", "positions_angstrom": [[2.518, 8.661, 12.496], [8.002, 7.991, 5.985], [7.133, 3.147, 7.356], [7.908, 6.561, 9.437], [1.196, 5.63, 10.486], [8.863, 3.274, 5.448], [6.727, 7.056, 5.598], [1.797, 2.548, 8.435], [10.148, 7.19, 12.063], [4.739, 4.543, 12.787], [3.44, 6.751, 10.852], [3.029, 1.208, 6.521], [10.356, 9.811, 12.294], [7.769, 9.611, 10.812], [9.834, 3.279, 11.754], [3.145, 7.171, 12.4], [7.755, 9.486, 5.323], [6.931, 1.698, 5.099], [4.968, 4.146, 11.243], [3.28, 9.96, 11.953], [6.109, 5.636, 7.731], [7.339, 0.576, 7.459], [10.344, 3.333, 10.21], [2.779, 5.827, 8.337], [5.842, 5.8, 6.144], [6.678, 1.872, 8.226], [9.803, 2.257, 7.904], [6.895, 0.259, 5.901], [4.977, 9.109, 9.396], [2.28, 3.692, 13.321], [0.635, 5.915, 11.999], [10.271, 7.116, 8.116], [10.006, 3.238, 6.585], [2.169, 0.613, 11.862], [5.665, 2.64, 11.346], [5.298, 10.439, 5.903], [5.949, 5.15, 10.379], [7.2, 2.118, 11.167], [10.113, 4.796, 7.031], [2.876, 5.554, 6.737], [8.895, 7.682, 8.774], [7.402, 2.143, 9.585], [8.214, 3.165, 11.861], [7.717, 0.61, 11.522], [9.495, 8.492, 12.772], [10.463, 1.932, 12.396], [8.03, 8.326, 7.57], [3.557, 4.204, 10.382], [1.516, 6.285, 6.152], [6.419, 9.695, 9.894], [0.553, 0.62, 11.654], [4.183, 9.732, 8.069], [7.988, 8.701, 12.156], [0.881, 2.665, 5.936], [4.234, 6.1, 6.013], [8.947, 8.964, 9.824], [8.025, 8.267, 16.961], [3.973, 9.557, 10.575], [2.739, 5.567, 9.956], [3.01, 3.944, 6.543], [10.464, 6.344, 6.692], [6.355, 4.455, 5.329], [4.367, 0.51, 7.106], [10.283, 4.634, 12.492], [0.351, 0.824, 10.024], [6.318, 6.226, 9.224], [2.219, 2.569, 6.855], [7.271, 3.165, 5.743], [0.345, 2.213, 9.156], [5.337, 7.541, 9.218], [9.401, 7.14, 5.686], [5.075, 1.674, 8.009], [9.334, 9.491, 19.058], [9.204, 10.102, 24.473], [9.127, 7.002, 19.237], [7.387, 4.726, 20.986], [5.703, 8.638, 23.08], [9.184, 5.761, 20.829], [2.203, 0.861, 22.893], [2.204, 3.386, 23.081], [7.454, 0.895, 24.849], [7.505, 8.33, 19.375], [8.9, 5.837, 16.271], [9.235, 4.235, 19.418], [7.452, 7.52, 23.369], [3.952, 6.146, 24.841], [4.163, 10.048, 20.635], [2.153, 1.869, 16.8], [2.204, 10.103, 24.474], [3.955, 8.954, 24.901], [9.202, 0.856, 22.89], [5.958, 0.581, 20.9], [7.26, 2.12, 21.218], [3.816, 5.514, 14.966], [2.793, 3.32, 15.803], [7.444, 7.175, 21.164], [3.951, 3.259, 19.48], [3.954, 0.896, 24.844], [2.204, 8.636, 23.082], [3.071, 0.55, 15.421], [5.704, 6.112, 22.888], [2.2, 5.788, 20.778], [3.953, 2.271, 23.374], [9.203, 3.381, 23.085], [5.704, 4.855, 24.47], [7.45, 3.706, 24.899], [3.952, 7.522, 23.371], [7.45, 3.258, 19.558], [7.452, 8.954, 24.896], [3.741, 8.408, 19.536], [3.964, 4.752, 20.981], [0.455, 3.703, 24.899], [7.704, 3.543, 17.418], [5.704, 10.104, 24.473], [9.205, 8.633, 23.081], [0.451, 6.144, 24.849], [0.48, 3.202, 19.612], [3.856, 7.279, 21.221], [9.207, 6.105, 22.888], [2.3, 0.703, 20.762], [2.198, 6.11, 22.891], [3.954, 3.705, 24.899], [2.218, 4.311, 19.234], [0.422, 8.076, 19.15], [0.453, 7.516, 23.375], [5.088, 7.819, 15.993], [5.694, 5.874, 20.749], [5.682, 4.323, 19.22], [0.454, 8.952, 24.901], [7.453, 6.147, 24.841], [3.958, 9.821, 17.903], [2.203, 4.854, 24.472], [7.452, 2.268, 23.375], [0.501, 4.684, 21.064], [2.2, 1.842, 19.042], [0.454, 2.268, 23.373], [5.703, 3.388, 23.079], [8.815, 3.388, 15.018], [1.759, 9.477, 19.875], [0.73, 1.965, 21.176], [5.706, 0.862, 22.892], [9.204, 4.853, 24.473], [0.451, 0.893, 24.845], [5.592, 7.425, 19.285], [9.58, 0.443, 18.133], [7.067, 6.962, 14.332], [4.659, 2.342, 14.241], [4.482, 0.746, 14.551], [0.448, 7.236, 21.075], [9.513, 8.313, 14.415], [7.226, 9.689, 20.754], [5.281, 0.464, 17.598], [0.544, 1.62, 15.196], [4.543, 7.307, 13.205], [0.082, 7.856, 17.054], [0.648, 0.306, 17.663], [6.268, 4.957, 15.648], [9.21, 7.612, 16.055], [9.307, 1.734, 19.194], [3.946, 2.047, 21.113], [9.818, 2.32, 15.99], [7.822, 4.498, 16.055], [8.801, 0.99, 16.62], [4.447, 10.408, 13.032], [3.558, 3.962, 14.201], [5.926, 1.638, 19.092], [4.162, 2.018, 17.574], [5.399, 6.665, 14.763], [1.928, 6.245, 12.936], [0.294, 2.973, 17.299], [2.248, 7.059, 19.089], [6.578, 9.908, 18.242], [5.763, 0.436, 15.835]]}, "structure_after_r2SCAN": {"cell_angstrom": [10.5, 10.5, 30.0], "elements": "O Si O O O O O O O O O O O Si Si Si O O Si Si O O O O Si Si O Si Si O Si O Si O O O O Si O Si Si O O O Si O O O O O Si O O O O O O O Si O Si O Si O O Si Si Si Si O O O O Hf O O O Hf O O O Hf O O Hf O O Hf Hf O O Hf O O O O Hf O O O O Hf Hf O Hf O Hf Hf O Hf O O O Hf O O Hf O O Hf O O O Hf Hf O Hf O O O O Hf Hf O O Hf O O O O O Hf O O V O O V O O O W O O O O O V O O V V O O V O O W O O O O O", "tags": "10011000111011110011001000001110011011000111110101101001111000011100110012112122211122112221111112212122222121121222112122112111221221122111222111111111111111111111111111111", "positions_angstrom": [[2.534, 8.65, 12.55], [8.002, 7.991, 5.985], [7.133, 3.147, 7.356], [7.923, 6.56, 9.438], [1.22, 5.493, 10.455], [8.863, 3.274, 5.448], [6.727, 7.056, 5.598], [1.797, 2.548, 8.435], [10.137, 7.132, 11.818], [4.911, 4.542, 12.778], [3.387, 6.726, 10.856], [3.029, 1.208, 6.521], [10.365, 9.745, 12.215], [7.725, 9.598, 10.798], [9.821, 3.232, 11.749], [3.091, 7.137, 12.404], [7.755, 9.486, 5.323], [6.931, 1.698, 5.099], [5.038, 4.133, 11.215], [3.256, 9.894, 11.85], [6.109, 5.636, 7.731], [7.339, 0.576, 7.459], [10.318, 3.292, 10.207], [2.779, 5.827, 8.337], [5.842, 5.8, 6.144], [6.678, 1.872, 8.226], [9.803, 2.257, 7.904], [6.895, 0.259, 5.901], [4.94, 9.062, 9.368], [2.397, 3.644, 13.156], [0.615, 5.845, 11.922], [10.271, 7.116, 8.116], [10.006, 3.238, 6.585], [2.171, 0.57, 11.825], [5.664, 2.606, 11.3], [5.298, 10.439, 5.903], [6.005, 5.134, 10.362], [7.2, 2.09, 11.151], [10.113, 4.796, 7.031], [2.876, 5.554, 6.737], [8.895, 7.682, 8.774], [7.428, 2.116, 9.577], [8.203, 3.129, 11.866], [7.698, 0.583, 11.524], [9.511, 8.399, 12.6], [10.455, 1.872, 12.363], [8.03, 8.326, 7.57], [3.619, 4.195, 10.384], [1.516, 6.285, 6.152], [6.336, 9.685, 9.946], [0.555, 0.576, 11.603], [4.183, 9.732, 8.069], [7.972, 8.667, 12.124], [0.881, 2.665, 5.936], [4.234, 6.1, 6.013], [8.908, 8.983, 9.807], [8.326, 7.836, 16.721], [3.808, 9.402, 10.453], [2.759, 5.524, 9.942], [3.01, 3.944, 6.543], [10.464, 6.344, 6.692], [6.355, 4.455, 5.329], [4.367, 0.51, 7.106], [10.274, 4.589, 12.488], [0.357, 0.794, 9.983], [6.343, 6.218, 9.212], [2.219, 2.569, 6.855], [7.271, 3.165, 5.743], [0.345, 2.199, 9.142], [5.336, 7.507, 9.214], [9.401, 7.14, 5.686], [5.075, 1.674, 8.009], [9.639, 9.028, 18.757], [9.506, 9.619, 24.068], [9.436, 6.538, 18.859], [7.671, 4.26, 20.591], [6.006, 8.155, 22.674], [9.475, 5.286, 20.433], [2.506, 0.378, 22.488], [2.507, 2.904, 22.676], [7.757, 0.412, 24.443], [7.805, 7.883, 19.002], [9.063, 5.47, 15.735], [9.525, 3.765, 19.033], [7.755, 7.037, 22.964], [4.254, 5.663, 24.435], [4.472, 9.601, 20.183], [2.363, 1.333, 16.504], [2.507, 9.62, 24.069], [4.257, 8.471, 24.495], [9.504, 0.373, 22.484], [6.268, 0.122, 20.49], [7.558, 1.655, 20.814], [3.866, 5.236, 14.903], [2.846, 2.938, 15.653], [7.745, 6.697, 20.767], [4.26, 2.803, 19.089], [4.256, 0.413, 24.439], [2.506, 8.153, 22.677], [3.333, 0.155, 15.076], [6.007, 5.629, 22.482], [2.496, 5.315, 20.374], [4.256, 1.788, 22.968], [9.506, 2.898, 22.679], [6.006, 4.372, 24.064], [7.753, 3.223, 24.494], [4.255, 7.039, 22.966], [7.728, 2.811, 19.16], [7.755, 8.471, 24.491], [4.041, 7.941, 19.125], [4.263, 4.284, 20.585], [0.758, 3.22, 24.494], [7.945, 3.161, 17.017], [6.007, 9.622, 24.068], [9.508, 8.15, 22.676], [0.754, 5.661, 24.444], [0.766, 2.734, 19.246], [4.157, 6.813, 20.813], [9.51, 5.622, 22.483], [2.61, 0.234, 20.378], [2.5, 5.627, 22.485], [4.257, 3.222, 24.494], [2.507, 3.834, 18.856], [0.732, 7.619, 18.79], [0.756, 7.033, 22.969], [5.805, 7.06, 15.635], [5.989, 5.42, 20.342], [5.966, 3.897, 18.82], [0.757, 8.47, 24.495], [7.756, 5.664, 24.435], [4.314, 9.296, 17.452], [2.506, 4.371, 24.067], [7.755, 1.785, 22.969], [0.797, 4.216, 20.678], [2.479, 1.358, 18.666], [0.757, 1.785, 22.968], [6.006, 2.905, 22.673], [9.089, 2.896, 14.644], [2.07, 9.013, 19.494], [1.023, 1.484, 20.788], [6.009, 0.379, 22.487], [9.506, 4.37, 24.068], [0.754, 0.41, 24.439], [5.897, 6.987, 18.895], [9.826, -0.034, 17.797], [7.158, 6.31, 13.381], [4.819, 2.167, 14.084], [4.732, 0.545, 14.253], [0.757, 6.762, 20.695], [9.594, 8.076, 14.222], [7.515, 9.213, 20.412], [5.582, 0.014, 17.193], [0.801, 1.084, 14.895], [4.492, 7.194, 13.186], [0.406, 7.408, 16.706], [0.902, -0.18, 17.328], [6.537, 4.36, 15.065], [9.494, 7.217, 15.774], [9.569, 1.256, 18.856], [4.236, 1.586, 20.722], [10.06, 1.824, 15.647], [8.072, 4.04, 15.598], [9.034, 0.503, 16.289], [4.607, 10.348, 12.686], [3.591, 3.727, 14.192], [6.173, 1.234, 18.703], [4.425, 1.528, 17.177], [5.65, 6.106, 14.21], [1.843, 6.238, 12.92], [0.495, 2.47, 16.969], [2.543, 6.594, 18.698], [6.927, 9.551, 17.892], [6.058, 0.038, 15.423]]}, "run_times": ["melt and quench of 2 cells with the learned potential PET-MAD, 64 runs (173 atoms): 3,516 to 6,441 s each on 4 vCPUs (AMD EPYC).", "r²SCAN relaxation, 128 runs (173 atoms): 107 to 1,546 s each on 16 vCPUs (AMD EPYC, Intel Xeon).", "HSE06 single point, 4 runs (173 atoms): 647 to 3,188 s each on 16 vCPUs (AMD EPYC, Intel Xeon)."]}